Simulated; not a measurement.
{"material": "amorphous Hf₀.₇Zn₀.₃O₁.₇ on 4H-SiC", "family": "amorphous insulators on GaN and silicon carbide", "design": {"channel": "4H-SiC", "host": "Hf", "guest": "Zn", "share": 0.3, "nitrogen": 0}, "what": "one cell of amorphous Hf₀.₇Zn₀.₃O₁.₇", "formula": "Hf28Zn12O68", "method": "Quenched from the melt with the learned potential PET-MAD, which also gave the vibrations, and relaxed with its cell in r²SCAN (our DFT code). The gap with vibrations is from one snapshot, so its difference from the gap at rest is noisy. A gap is at Γ. It passes over one filled level for every 20 anions, and up to as many empty ones that are spread over fewer than ten atoms. The optical permittivity is from r²SCAN in VASP.", "check_against_measurements": {"summary": "Barriers for holes were compared with 18 photoemission values from three groups, mostly of simple oxides on GaN. A change of insulator within one group's values was 0.63 eV off, against 1.03 eV for predicting no change, but among the metal oxides alone it was hardly better than predicting no change. Barriers for electrons failed the same check (1.6 eV off, no better than no change), and oxynitrides, the interface's own dipole and the other properties are unchecked.", "properties": {"barrier for holes": {"bar": "missed, with an error in a change of 0.63 eV, where 0.5 was allowed and predicting no change gives 1.03", "least_change_taken_as_resolved": "0.65 eV"}}, "failed": {"barrier for electrons": "an error in a change of 1.63 eV, against a bar of 0.50 and 1.60 for predicting no change"}}, "known_limit": "Against 12 measured cases on GaN and SiC, ten of this method's conduction edges were within about 0.8 eV, as often high as low. MgO's was about 3 eV too low, and that of an oxide of Al and Ti 1.5 eV too high. So a change in the barrier for electrons between insulators was no better than predicting none.", "caveats": ["By our own rule, a cell is partly crystallised if its cations' strongest Bragg peak is over half a perfect crystal's. Glassy ones have 0.15 to 0.4 of it, and some lie between.", "The hybrid's gaps of these glasses can miss those of real films by about 2 eV either way. Silica's is 9.9 eV against a measured 8.9 (Afanas'ev and Stesmans, 2000), and MgO's barriers on GaN are 2.3 eV for holes and 0.1 for electrons, against a measured 1.2 and 2.8 (Supardan and colleagues, 2019)."], "quench_ps": 15.6, "partly_crystallised": false, "density_g_cm3": 8.588, "optical_permittivity_zz": 4.235, "gap_ev": {"r2scan": 3.943, "hse06": 5.088, "dielectric_dependent_pbe0": 5.698, "dielectric_dependent_pbe0_with_vibrations": 5.595}, "cations": {"Hf": {"anions_around": 6.536, "median_bond_angstrom": 2.12}, "Zn": {"anions_around": 4.25, "median_bond_angstrom": 1.991}}, "largest_force_left_ev_angstrom": 0.041, "structure_from_learned_potential": {"lattice_angstrom": [[11.006, 0.0, 0.0], [0.0, 11.006, 0.0], [0.0, 0.0, 11.006]], "sites_fractional": [["O", 0.0353, 0.0329, 0.9231], ["O", 0.0099, 0.4907, 0.2383], ["O", 0.1366, 0.072, 0.4425], ["O", 0.6744, 0.2787, 0.6971], ["O", 0.9561, 0.1023, 0.6203], ["O", 0.9922, 0.5924, 0.4634], ["Zn", 0.1085, 0.1949, 0.9709], ["Zn", 0.7321, 0.3128, 0.8673], ["Hf", 0.5749, 0.6434, 0.3872], ["O", 0.6552, 0.1169, 0.5314], ["Hf", 0.6375, 0.4412, 0.1324], ["O", 0.2991, 0.2107, 0.5873], ["O", 0.9661, 0.7029, 0.1044], ["Zn", 0.1141, 0.4808, 0.5152], ["Zn", 0.5478, 0.1299, 0.9215], ["O", 0.4707, 0.5166, 0.077], ["Hf", 0.3237, 0.6058, 0.1404], ["Zn", 0.3211, 0.3144, 0.8689], ["O", 0.0106, 0.5485, 0.865], ["O", 0.6209, 0.4107, 0.95], ["Hf", 0.6449, 0.2393, 0.3553], ["Hf", 0.1368, 0.1722, 0.6483], ["Hf", 0.6908, 0.032, 0.1067], ["O", 0.4242, 0.5854, 0.308], ["O", 0.2778, 0.2744, 0.0344], ["O", 0.3049, 0.878, 0.4658], ["Hf", 0.1374, 0.323, 0.201], ["O", 0.6145, 0.8314, 0.4162], ["O", 0.0274, 0.7807, 0.6458], ["O", 0.4793, 0.3844, 0.6145], ["Hf", 0.3791, 0.8415, 0.6357], ["O", 0.4455, 0.2, 0.8082], ["O", 0.0669, 0.8471, 0.3803], ["O", 0.898, 0.2783, 0.8248], ["Zn", 0.9285, 0.215, 0.4767], ["O", 0.5232, 0.329, 0.231], ["Hf", 0.346, 0.1364, 0.1356], ["O", 0.7308, 0.1526, 0.9695], ["O", 0.3647, 0.6842, 0.9451], ["Hf", 0.3229, 0.088, 0.4402], ["O", 0.8419, 0.7466, 0.2844], ["O", 0.8256, 0.8519, 0.9794], ["O", 0.6237, 0.7063, 0.9571], ["Zn", 0.8838, 0.3868, 0.3055], ["Hf", 0.4973, 0.2052, 0.6318], ["Hf", 0.7636, 0.7124, 0.1069], ["Hf", 0.0068, 0.8782, 0.0301], ["O", 0.4593, 0.6716, 0.5496], ["O", 0.267, 0.447, 0.2263], ["O", 0.3105, 0.0052, 0.0171], ["Zn", 0.8798, 0.1037, 0.8773], ["O", 0.5838, 0.5448, 0.7311], ["Hf", 0.3616, 0.5286, 0.6373], ["Hf", 0.4131, 0.8637, 0.9813], ["O", 0.4735, 0.2207, 0.4324], ["O", 0.8045, 0.5305, 0.0614], ["O", 0.5779, 0.9477, 0.9527], ["O", 0.4368, 0.0248, 0.581], ["O", 0.1908, 0.6758, 0.266], ["O", 0.7825, 0.3233, 0.4612], ["O", 0.1607, 0.5069, 0.6962], ["O", 0.581, 0.4521, 0.426], ["Hf", 0.3947, 0.3954, 0.3523], ["Hf", 0.7039, 0.8561, 0.8383], ["O", 0.8452, 0.8404, 0.5133], ["O", 0.0443, 0.3242, 0.5766], ["O", 0.0314, 0.3423, 0.0487], ["O", 0.3527, 0.8996, 0.81], ["O", 0.1474, 0.2627, 0.8048], ["Zn", 0.1775, 0.9349, 0.8277], ["O", 0.354, 0.4838, 0.8257], ["Hf", 0.988, 0.5189, 0.0443], ["Zn", 0.7818, 0.1344, 0.6522], ["O", 0.6849, 0.0752, 0.2865], ["O", 0.773, 0.0058, 0.771], ["Zn", 0.622, 0.6939, 0.6496], ["O", 0.1184, 0.9102, 0.1711], ["O", 0.655, 0.6058, 0.2221], ["O", 0.3682, 0.7911, 0.1557], ["O", 0.8561, 0.488, 0.6615], ["Hf", 0.8868, 0.679, 0.6023], ["O", 0.1766, 0.5638, 0.0292], ["O", 0.6753, 0.8636, 0.1756], ["Hf", 0.6758, 0.4386, 0.5914], ["O", 0.8994, 0.0327, 0.4035], ["Hf", 0.7712, 0.9035, 0.3466], ["O", 0.3431, 0.0109, 0.2742], ["O", 0.7164, 0.6151, 0.5167], ["O", 0.5649, 0.8527, 0.6927], ["O", 0.1617, 0.9896, 0.6648], ["O", 0.2826, 0.4663, 0.4859], ["Hf", 0.5149, 0.5617, 0.9034], ["Hf", 0.1929, 0.6252, 0.8517], ["Hf", 0.2508, 0.8472, 0.2924], ["Hf", 0.0307, 0.0515, 0.272], ["O", 0.285, 0.2381, 0.3052], ["Hf", 0.013, 0.676, 0.3039], ["O", 0.1362, 0.1418, 0.1503], ["O", 0.2927, 0.6949, 0.706], ["O", 0.5244, 0.1198, 0.1015], ["O", 0.7494, 0.3243, 0.2198], ["O", 0.8904, 0.9986, 0.1599], ["Zn", 0.6001, 0.953, 0.5416], ["Hf", 0.0159, 0.9303, 0.5423], ["O", 0.1183, 0.7901, 0.9103], ["Hf", 0.9972, 0.4075, 0.7449], ["O", 0.7812, 0.7263, 0.7425], ["O", 0.0048, 0.2473, 0.3138]]}, "structure_after_r2scan": {"lattice_angstrom": [[10.81, 0.1, -0.103], [0.1, 10.891, 0.015], [-0.103, 0.015, 11.285]], "sites_fractional": [["O", 0.0413, 0.0339, 0.9263], ["O", 0.0062, 0.4911, 0.2358], ["O", 0.1369, 0.0719, 0.445], ["O", 0.6789, 0.2759, 0.6923], ["O", 0.9629, 0.0903, 0.6199], ["O", 0.9836, 0.5899, 0.4577], ["Zn", 0.114, 0.1972, 0.9734], ["Zn", 0.7295, 0.3114, 0.8627], ["Hf", 0.5723, 0.6407, 0.3883], ["O", 0.6593, 0.1082, 0.5298], ["Hf", 0.6383, 0.4393, 0.1319], ["O", 0.2998, 0.2134, 0.584], ["O", 0.9641, 0.7047, 0.1081], ["Zn", 0.1057, 0.4755, 0.5176], ["Zn", 0.5447, 0.1333, 0.9216], ["O", 0.4721, 0.5169, 0.0741], ["Hf", 0.3214, 0.6043, 0.1358], ["Zn", 0.3234, 0.3136, 0.8663], ["O", 0.009, 0.543, 0.8648], ["O", 0.6194, 0.4057, 0.952], ["Hf", 0.6469, 0.2418, 0.3564], ["Hf", 0.1429, 0.1666, 0.6482], ["Hf", 0.6959, 0.0373, 0.1037], ["O", 0.4204, 0.5862, 0.3064], ["O", 0.2822, 0.2678, 0.0251], ["O", 0.3079, 0.8783, 0.4647], ["Hf", 0.1301, 0.3252, 0.2071], ["O", 0.6079, 0.8314, 0.4147], ["O", 0.0337, 0.7748, 0.6392], ["O", 0.4807, 0.3891, 0.6119], ["Hf", 0.3589, 0.8593, 0.6472], ["O", 0.449, 0.2009, 0.8002], ["O", 0.0712, 0.8441, 0.3778], ["O", 0.8999, 0.277, 0.8236], ["Zn", 0.9319, 0.2069, 0.4766], ["O", 0.5218, 0.3313, 0.2343], ["Hf", 0.3506, 0.1387, 0.1382], ["O", 0.7347, 0.1552, 0.9682], ["O", 0.3592, 0.6831, 0.9454], ["Hf", 0.3241, 0.0898, 0.4366], ["O", 0.8397, 0.753, 0.2832], ["O", 0.8219, 0.8536, 0.9833], ["O", 0.611, 0.7153, 0.958], ["Zn", 0.8824, 0.3939, 0.3187], ["Hf", 0.5001, 0.2061, 0.6293], ["Hf", 0.7584, 0.716, 0.1112], ["Hf", 0.0071, 0.8784, 0.0346], ["O", 0.4589, 0.6581, 0.5455], ["O", 0.2679, 0.4443, 0.2188], ["O", 0.3206, 0.0023, 0.03], ["Zn", 0.8814, 0.1041, 0.8774], ["O", 0.5946, 0.5409, 0.7395], ["Hf", 0.355, 0.5299, 0.633], ["Hf", 0.4211, 0.8586, 0.9858], ["O", 0.4758, 0.2236, 0.4339], ["O", 0.7985, 0.5358, 0.0573], ["O", 0.5804, 0.9547, 0.953], ["O", 0.4367, 0.0281, 0.5814], ["O", 0.1898, 0.6754, 0.2585], ["O", 0.7864, 0.3217, 0.4638], ["O", 0.157, 0.5096, 0.6927], ["O", 0.5845, 0.4497, 0.4253], ["Hf", 0.3923, 0.3977, 0.3526], ["Hf", 0.7018, 0.8567, 0.8387], ["O", 0.845, 0.842, 0.5113], ["O", 0.0435, 0.3171, 0.5805], ["O", 0.0312, 0.3435, 0.0506], ["O", 0.3496, 0.9055, 0.8226], ["O", 0.1498, 0.2577, 0.8012], ["Zn", 0.1712, 0.9391, 0.8333], ["O", 0.3537, 0.4844, 0.822], ["Hf", 0.9858, 0.5207, 0.0405], ["Zn", 0.7863, 0.1263, 0.6501], ["O", 0.6857, 0.0791, 0.2818], ["O", 0.775, 0.0045, 0.7735], ["Zn", 0.6111, 0.6917, 0.6528], ["O", 0.1214, 0.9101, 0.1735], ["O", 0.6551, 0.6043, 0.2241], ["O", 0.3741, 0.7871, 0.156], ["O", 0.8588, 0.4879, 0.6591], ["Hf", 0.884, 0.6791, 0.6022], ["O", 0.1737, 0.5655, 0.0249], ["O", 0.6693, 0.8699, 0.1752], ["Hf", 0.6774, 0.4398, 0.5922], ["O", 0.9001, 0.0316, 0.3987], ["Hf", 0.7608, 0.9072, 0.3481], ["O", 0.3463, 0.0111, 0.2762], ["O", 0.7134, 0.6174, 0.521], ["O", 0.5546, 0.8531, 0.6983], ["O", 0.1824, 0.9768, 0.6621], ["O", 0.2762, 0.4688, 0.4821], ["Hf", 0.5145, 0.5593, 0.9016], ["Hf", 0.1914, 0.6268, 0.8501], ["Hf", 0.2595, 0.8433, 0.2924], ["Hf", 0.0313, 0.0522, 0.2704], ["O", 0.2827, 0.2399, 0.3085], ["Hf", 0.0125, 0.6759, 0.3032], ["O", 0.1362, 0.1456, 0.1535], ["O", 0.296, 0.6983, 0.7092], ["O", 0.5295, 0.1322, 0.0972], ["O", 0.7529, 0.3256, 0.2251], ["O", 0.8942, 0.0062, 0.1533], ["Zn", 0.597, 0.9439, 0.5477], ["Hf", 0.0204, 0.9237, 0.5357], ["O", 0.1111, 0.7899, 0.91], ["Hf", 0.9997, 0.4037, 0.7455], ["O", 0.7814, 0.7292, 0.7402], ["O", 0.0043, 0.2484, 0.3186]]}, "run_times": ["r²SCAN and HSE06 on the channel's crystal in our DFT code (8 atoms): 8 s on 16 vCPUs (Intel Xeon).", "melt, quench and vibrations of the glass with PET-MAD, 6 runs (108 atoms): 2,441 to 2,652 s each on 4 vCPUs (AMD EPYC).", "r²SCAN relaxation of the glass in our DFT code, 6 runs (108 atoms): 126 to 662 s each on 16 vCPUs (AMD EPYC, Intel Xeon).", "levels of the glass in our DFT code, once with HSE06 and twice with dielectric-dependent PBE0, 6 runs (108 atoms): 443 to 1,115 s each on 16 vCPUs (AMD EPYC, Intel Xeon).", "melt and quench of the insulator on the channel with PET-MAD, 10 runs (280 atoms): 715 to 3,038 s each on 16 vCPUs (AMD EPYC, Intel Xeon).", "r²SCAN relaxation of the stack in our DFT code, 10 runs (376 atoms): 343 to 700 s each on 16 vCPUs (AMD EPYC, Intel Xeon)."]}